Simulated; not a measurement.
{"formula": "Li3NpGe2Se6", "space_group": "C2/m", "property": "magnetic ground state among collinear orders", "method": {"name": "r²SCAN", "program": "dft", "known_error": "On compounds of Ce, Yb and the actinides in our tests, it told rightly whether a magnet has a net moment or is an antiferromagnet in 29 of 41, and gave moments to 30 of 43 that have no magnetic order."}, "notes": ["The moments are spins alone, and a site's is that within a sphere whose radius is about 0.4 of its atom's shortest bond.", "A label such as Se1 counts that element's sites, in the structure's order.", "The values with spin–orbit coupling rest on a further run, with no atom moved and the spins started along c. All the others leave it out. A small change in an actinide's spin doesn't show that the coupling matters little.", "A partly filled 5f shell has several states in r²SCAN, and a calculation can end in one that is up to 0.1 eV per atom above the lowest, with another gap and another ranking of the magnetic orders.", "The moments on neptunium are the spins alone, without the orbital moment, which opposes the spin and is usually as large or larger. The real moments on neptunium, and their order, may be quite different, or they may vanish.", "r²SCAN can give a metal moments that are too large, or that the real one lacks, and can choose the wrong order."], "caution": "Some of these results are doubtful; see the notes after them.", "structure": {"cell": {"a": 6.897, "b": 11.922, "c": 6.766, "beta": 109.86}, "sites": [["Li", "2a", 0, 0, 0], ["Li", "4g", 0, 0.3274, 0], ["Np", "2d", 0, 0.5, 0.5], ["Ge", "4h", 0, 0.1654, 0.5], ["Se", "4i", 0.2453, 0, 0.7477], ["Se", "8j", 0.2511, 0.3314, 0.7468]], "relaxed_in": "r²SCAN", "starting_structure": "a calculated one from the Alexandria database"}, "values": {"magnetic_order": "antiferromagnetic", "kind_of_order_is_decided_in_this_method": true, "net_moment_μB_per_formula_unit": 0.0, "site_moments_μB": {"Np": [3.03, -3.03], "Se1": [0.05, -0.05], "Se2": [0.05, -0.05]}, "with_spin_orbit": {"sizes_of_spin_moments_μB": {"Np": 2.85}}, "without_it_on_the_same_k_points": {"sizes_of_spin_moments_μB": {"Np": 3.03}}, "list_of_orders": [{"order": "the ground state's order (spins opposed in none of the Np–Np pairs at 6.77 Å and 2/3 at 6.89 Å)", "energy_meV_per_magnetic_atom": -5.5}, {"order": "spins opposed in all of the Np–Np pairs at 6.77 Å and none at 6.89 Å", "energy_meV_per_magnetic_atom": -5.2}, {"order": "spins opposed in all of the Np–Np pairs at 6.77 Å and 2/3 at 6.89 Å", "energy_meV_per_magnetic_atom": -2.1}, {"order": "parallel spins", "energy_meV_per_magnetic_atom": 0}]}, "ground_state": {"method": "r²SCAN", "program": "dft", "energy_above_hull_meV_per_atom": 91}, "notes_on_the_results": {"notes": ["By their coarse meshes of k-points, the list's energies can be several meV off.", "Spins are parallel out to 6.77 Å, and opposed in 2/3 of the Np–Np pairs at 6.89 Å and in all at 7.85 Å. The spins form alternating (110) layers, 5.7 Å apart. With its spins parallel, the net moment is 2.79 μB per formula unit, which counts the spin outside the spheres too.", "This is the lowest state found from six collinear starts. The list's distances and energies, per Np, are from rougher runs with fewer k-points, on the structure relaxed from parallel spins. With the full k-points, and relaxed only where that promised a gain, this state lies 4.3 meV per Np below parallel spins. Relaxing this order promised next to no gain, so its structure is the one to which the parallel start relaxed.", "The ground state's Fermi level lies about 0.4 eV below a gap of about 0.4 eV, with 2 holes between them for every 24 atoms. r²SCAN puts the filled 5f levels of neptunium too high and the empty ones too low, which can close a gap."]}}